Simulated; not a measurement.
{"formula": "Ba5P", "space_group": "P4/mmm", "property": "altermagnetism and spin splitting", "method": {"name": "r²SCAN", "program": "dft", "known_error": "Its classing of a given order agreed with a second analysis for all 137 antiferromagnets in our tests, so it is as sure as the calculated order and structure."}, "caution": "The crystal's structure or ground state is in some doubt; see the notes after the results.", "structure": {"cell": {"a": 4.116, "c": 18.736}, "sites": [["Ba", "1a", 0, 0, 0], ["Ba", "2g", 0, 0, 0.4114], ["Ba", "2h", 0.5, 0.5, 0.1962], ["P", "1d", 0.5, 0.5, 0.5]], "relaxed_in": "r²SCAN", "starting_structure": "a calculated one from the Alexandria database"}, "values": {"is_altermagnet": false, "largest_spin_moment_within_a_sphere_μB": 0.08}, "ground_state": {"method": "r²SCAN", "program": "dft", "energy_above_hull_meV_per_atom": 67, "magnetic_order": "antiferromagnetic"}, "notes_on_the_results": {"notes": ["In the calculated order, spins are parallel out to 11.12 Å, and opposed in all of the Ba3–Ba3 pairs at 11.39 Å and in none of the Ba1–Ba1 pairs at 11.64 Å. An element's sites are numbered as they come in the structure. The real crystal's pattern can be another.", "It isn't an altermagnet, since a translation takes one spin's atoms to the other's, which makes the two spins' bands the same at every k-point. None of the orders that were searched is one.", "The remaining notes are on the crystal's structure and ground state.", "Only some starts reach its moments, and DFT often gives such a metal moments that the real one lacks, so this one's may not be real."]}}